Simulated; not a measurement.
{"title": "MeOH replacing H on (*Si)₂(*SiH)SiH, on Si(100)-(2×1), with one H on each dimer atom", "sort": "exchange of an end group", "process": "chemical etching, by neutral molecules or atoms in a vacuum, with no ions, light or solvent", "equation": "(*Si)₂(*SiH)SiH + MeOH(g) → (*Si)₂(*SiH)Si(OCH₃) + H₂(g)", "notation": "A star marks an atom that is bound to the rest of the solid, a dot a dangling bond, and (g) one molecule or atom in the gas.", "surface": "Si(100)-(2×1), with one H on each dimer atom.", "molecules": ["MeOH, methanol"], "series": [{"series": "A molecule breaks one of a surface atom's bonds (the proton's relay: none; the surface: Si(100)-(2×1), with one H on each dimer atom; the site: 1; the bond: to H; the atom's end groups: H; the atom's bonds to the solid: 3)", "what_changes": "the etchant", "here": "MeOH"}, {"series": "A molecule breaks one of a surface atom's bonds (the etchant: MeOH; the proton's relay: none; the atom's end groups: H; the atom's bonds to the solid: 3; the kind of bond: an end group's)", "what_changes": "the surface and its site", "here": "Si(100)-(2×1), with one H on each dimer atom; site 1; (*Si)₂(*SiH)SiH; bond to H"}], "method": {"slab": "The slab was cut from the bulk crystal, with 7 atomic layers and an H-capped back. The lowest 2 layers and their H are held. For this record DFT relaxed all but the 32 held atoms of the slab's 80 (Si₅₆H₂₄), in a periodic cell of 10.87 by 10.87 Å at 90° (1.18 nm²) that is 27.5 Å high.", "dft": "Plane-wave PAW DFT, with a cutoff of 540 eV (around which the plane waves fade out), a 2×2 mesh of k-points shifted from Γ by 0.5 and 0.5 of a step, Gaussian smearing of 0.01 eV and a dipole correction. Each gas is one molecule in a box, at the same cutoff. Structures were converged on r²SCAN+rVV10's own forces, to 0.03 eV/Å unless a doubt says otherwise, by our optimiser, in which a learned potential only chooses the next point. Each energy is then a single point with a search for lower electronic states, magnetic ones included. The values in HSE06-D3(BJ), rev-vdW-DF2, RPBE and ωB97M-V are such single points on r²SCAN+rVV10's structures, and not those methods' own minima or saddles. RPBE has no dispersion term, so can put a state that dispersion binds, as it does a large adsorbed molecule, far too high.", "search": "Paths were searched with the potential PET-MAD (PET-MAD-S 1.6, learned from r²SCAN without spin), with D3(BJ) added. From 1 choice of reacting atoms it relaxed 112 poses with the bonds half made, tried to climb from 16 of them to saddles, and drove the bonds from 10 other starts, and found 26 paths, repeats included. 5 of the lowest paths were then tried in DFT. The record gives one that runs downhill from the gas if there is one, and otherwise the lowest, preferring those without side reactions. Each saddle has a negative curvature in DFT, and was followed down on both sides. A lower path, or another reaction altogether, may exist. Any barrier between the gas and the path's start wasn't searched for in DFT. Beside those counts, a second search from 40 new starts, with another learned potential, offered DFT two further paths. The lowest product was also sought by a second search, from new starts.", "clusters": "A value “on a cluster” is the slab's in ωB97M-V, plus the named method's less ωB97M-V's on CH14OSi4, which is cut from each structure around the reacting atoms, with H on its 8 cut bonds. A gas is its own cluster. Those runs are the DFT code's, all-electron and scalar-relativistic, with the functionals in x2c-TZVPPall with added diffuse functions, and with no counterpoise correction. CCSD(T) is on restricted Hartree–Fock orbitals, with a frozen core and frozen natural orbitals, in x2c-TZVPPall, and MP2 adds the step to x2c-QZVPPall with diffuse functions, without extrapolating. Whatever the cluster leaves out, such as most of a molecule's binding by dispersion, stays the hybrid's. As a test of the cut, the change from r²SCAN+rVV10 to ωB97M-V in the barrier differs by 0.02 eV between cluster and slab, or 1% of that value.", "zero_point_terms": "They are harmonic, from the vibrations of 12 atoms at and around the reacting bonds, with all the others held.", "warnings": "The optimiser's points go through the program's interface for dynamics, which can warn of a trajectory's energy whenever the search jumps to an unrelated structure. A real change of electronic state at a given structure shows against its single point, and is then listed as a doubt."}, "known_errors": ["Where 17 saddles from the same search were set against experiments, mostly for small molecules on silicon and metals, r²SCAN+rVV10's energy from the gas was off by 0.38 eV on average (70% of their mean size), and too low in 16. Against seven measured activation energies of eliminations from silanes, halodisilanes and germanes in the gas, r²SCAN+rVV10 with zero-point terms was off by 0.18 eV on average (8%), and missed our mark on the changes between like reactions (0.28 eV off, or about 100% of their mean size). On those molecules ωB97M-V (7%) and CCSD(T) (5%) met our marks. The highest step of one atom's removal didn't predict the measured activation energies of eight whole etches of Si and SiO₂, and missed our mark. Three of those, all by halogens or their atoms, had a stage for which no path to a stable product was found, and the other five were off by 0.8 eV on average (about 80%).", "In a random 44 steps with a whole barrier, a harder search from another seed moved that by a mean 0.04 eV (3%), and lowered no highest saddle by over 0.05 eV, but in two it found only a barrier 0.3 or 0.5 eV (5 or 48%) higher. Of eight with a partial or stray path, it lowered one by 1.05 eV (75% of those barriers' mean). Of 11 with no barrier, it gave a saddle in one. ", "Energies are electronic ones, extrapolated to no smearing, with no zero-point, thermal or entropy terms and no spin–orbit coupling. They hold for this slab and coverage, and the slab's size wasn't varied for this case."], "doubts": ["This is the flat monohydride, whereas a wafer that was last cleaned in HF is rougher and richer in H."], "reacting_bonds": {"mechanism_searched": "The reacting Si atom gains OCH₃, and the H atom from which it parts gains H.", "site_and_mechanism": "directly", "bonds_to_form": ["Si49–O82", "H73–H86"], "bonds_to_break": ["O82–H86", "Si49–H73"]}, "outcome": "One saddle was found on the path.", "values": [{"quantity": "barrier", "definition": "The energy of the saddle less that of the adsorbed complex. The path itself starts 0.09 eV above the latter, and no barrier between those two was calculated.", "eV": {"r²SCAN+rVV10": 1.45, "CCSD(T) on a cluster": 1.72, "HSE06-D3(BJ)": 1.51, "rev-vdW-DF2": 1.39, "RPBE": 1.58, "ωB97M-V": 1.65}, "agreement": "The slab's 4 methods with dispersion span 0.26 eV, or 18% of r²SCAN+rVV10's value.", "zero_point_term_to_add_eV": {"r²SCAN+rVV10": -0.11}}, {"quantity": "saddle's energy from the gas", "definition": "The energy of the saddle less that of the reactants apart. It's negative where the saddle lies below the gas's level.", "eV": {"r²SCAN+rVV10": 1.16, "CCSD(T) on a cluster": 1.4, "HSE06-D3(BJ)": 1.24, "rev-vdW-DF2": 1.13, "RPBE": 1.78, "ωB97M-V": 1.32}, "agreement": "The slab's 4 methods with dispersion agree on the sign, and span 0.19 eV, or 16% of r²SCAN+rVV10's value. RPBE, without dispersion, has the same sign as r²SCAN+rVV10.", "zero_point_term_to_add_eV": {"r²SCAN+rVV10": -0.08}}, {"quantity": "reverse barrier", "definition": "The energy of the saddle less that of the path's end.", "eV": {"r²SCAN+rVV10": 1.97, "CCSD(T) on a cluster": 2.2, "HSE06-D3(BJ)": 1.95, "rev-vdW-DF2": 1.94, "RPBE": 2.05, "ωB97M-V": 2.12}, "agreement": "The slab's 4 methods with dispersion span 0.18 eV, or 9% of r²SCAN+rVV10's value.", "zero_point_term_to_add_eV": {"r²SCAN+rVV10": 0.03}}, {"quantity": "largest rise", "definition": "Each method's own largest rise from one state to a later one, between the reactants and the products, among the states that it calculated. In r²SCAN+rVV10 it's from the adsorbed complex to the saddle.", "eV": {"r²SCAN+rVV10": 1.45, "CCSD(T) on a cluster": 1.72, "HSE06-D3(BJ)": 1.51, "rev-vdW-DF2": 1.39, "RPBE": 1.78, "ωB97M-V": 1.65}, "agreement": "The slab's 4 methods with dispersion span 0.26 eV, or 18% of r²SCAN+rVV10's value.", "zero_point_term_to_add_eV": {"r²SCAN+rVV10": -0.11}}, {"quantity": "adsorption energy", "definition": "The energy of the adsorbed complex less that of the reactants apart. It's negative where the gas binds, before it reacts. Only places near the reacting sites were searched.", "eV": {"r²SCAN+rVV10": -0.29, "CCSD(T) on a cluster": -0.33, "HSE06-D3(BJ)": -0.28, "rev-vdW-DF2": -0.26, "RPBE": 0.2, "ωB97M-V": -0.34}, "agreement": "The slab's 4 methods with dispersion agree on the sign, and span 0.08 eV, or 28% of r²SCAN+rVV10's value. RPBE, without dispersion, has the opposite sign to r²SCAN+rVV10.", "zero_point_term_to_add_eV": {"r²SCAN+rVV10": 0.03}}, {"quantity": "reaction energy", "definition": "The energy of the products apart less that of the reactants apart. It's negative where the step releases energy. The surface after was relaxed from this path's end, and may not be in its lowest form.", "eV": {"r²SCAN+rVV10": -0.76, "CCSD(T) on a cluster": -0.74, "HSE06-D3(BJ)": -0.64, "rev-vdW-DF2": -0.75, "RPBE": -0.31, "ωB97M-V": -0.73}, "agreement": "The slab's 4 methods with dispersion agree on the sign, and span 0.12 eV, or 16% of r²SCAN+rVV10's value. RPBE, without dispersion, has the same sign as r²SCAN+rVV10.", "zero_point_term_to_add_eV": {"r²SCAN+rVV10": -0.18}}, {"quantity": "reaction energy before anything leaves", "definition": "The energy of the path's end less that of the reactants apart.", "eV": {"r²SCAN+rVV10": -0.81, "CCSD(T) on a cluster": -0.81, "HSE06-D3(BJ)": -0.71, "rev-vdW-DF2": -0.81, "RPBE": -0.27, "ωB97M-V": -0.8}, "agreement": "The slab's 4 methods with dispersion agree on the sign, and span 0.10 eV, or 12% of r²SCAN+rVV10's value. RPBE, without dispersion, has the same sign as r²SCAN+rVV10.", "zero_point_term_to_add_eV": {"r²SCAN+rVV10": -0.11}}, {"quantity": "desorption energy of what leaves", "definition": "The energy of the products apart less that of the path's end. It includes the surface's relaxation afterwards, and no barrier to it was searched for.", "eV": {"r²SCAN+rVV10": 0.05, "CCSD(T) on a cluster": 0.07, "HSE06-D3(BJ)": 0.08, "rev-vdW-DF2": 0.06, "RPBE": -0.04, "ωB97M-V": 0.07}, "agreement": "The slab's 4 methods with dispersion agree on the sign, and span 0.03 eV. RPBE, without dispersion, has the opposite sign to r²SCAN+rVV10.", "zero_point_term_to_add_eV": {"r²SCAN+rVV10": -0.07}}], "rate_constants": {"about": "log₁₀ of rates in s⁻¹ over one saddle at one site, by harmonic transition-state theory. Each takes its method's energies, and r²SCAN+rVV10's quantum vibrations of the atoms that the zero-point terms cover, with those under 50 cm⁻¹ raised to that. The spread is that of the methods with dispersion. It isn't the whole error, since tunnelling, other paths, anharmonic motion and the other atoms' entropy are left out. None is given where a barrier is too low for the theory, or from a molecule that the method binds by under 3kT. They haven't been checked against measurements, and aren't rates of growth or etching.", "tables": [{"of": "From the gas over the saddle. It's for a free site and an ideal gas at 1 Torr, and holds while adsorbed molecules mostly desorb again. None is given where they would mostly fill the site.", "rates": [{"celsius": 25, "log10_per_second": {"r²SCAN+rVV10": -17.1, "CCSD(T) on a cluster": -21.1, "HSE06-D3(BJ)": -18.4, "rev-vdW-DF2": -16.6, "RPBE": -27.5, "ωB97M-V": -19.7}, "spread_in_decades": 4.5}, {"celsius": 250, "log10_per_second": {"r²SCAN+rVV10": -9.1, "CCSD(T) on a cluster": -11.4, "HSE06-D3(BJ)": -9.8, "rev-vdW-DF2": -8.8, "RPBE": -15.0, "ωB97M-V": -10.6}, "spread_in_decades": 2.6}, {"celsius": 600, "log10_per_second": {"r²SCAN+rVV10": -4.7, "CCSD(T) on a cluster": -6.0, "HSE06-D3(BJ)": -5.1, "rev-vdW-DF2": -4.5, "RPBE": -8.2, "ωB97M-V": -5.6}, "spread_in_decades": 1.5}]}, {"of": "From the adsorbed complex over the saddle. The molecule can desorb instead, so this doesn't rank gases by how readily they react.", "rates": [{"celsius": 25, "log10_per_second": {"r²SCAN+rVV10": -11.0, "CCSD(T) on a cluster": -15.6, "HSE06-D3(BJ)": -12.1, "rev-vdW-DF2": -10.0, "RPBE": null, "ωB97M-V": -14.4}, "spread_in_decades": 5.6}, {"celsius": 250, "log10_per_second": {"r²SCAN+rVV10": -1.4, "CCSD(T) on a cluster": -4.0, "HSE06-D3(BJ)": -2.0, "rev-vdW-DF2": -0.8, "RPBE": null, "ωB97M-V": -3.3}, "spread_in_decades": 3.2}, {"celsius": 600, "log10_per_second": {"r²SCAN+rVV10": 3.7, "CCSD(T) on a cluster": 2.2, "HSE06-D3(BJ)": 3.4, "rev-vdW-DF2": 4.1, "RPBE": null, "ωB97M-V": 2.6}, "spread_in_decades": 1.9}]}]}, "notes": ["A separate search over sites and conformers found no product of this equation alone that lies more than 0.05 eV below this path's."], "states": {"about": "All of these are r²SCAN+rVV10's, unless a key names another method. An atom's number is its place in the cell, and a bonded neighbour is any atom within about 1.3 times the sum of the covalent radii, which at a saddle can be a mere contact. Energies count from the surface before the step, with any arriving gas far away. An imaginary wavenumber is from DFT's curvature along a direction that the optimiser's model gave, so its size is a lower limit. Stiff vibrations are the harmonic ones above 1300 cm⁻¹, of the atoms around the reacting bonds alone. Bader's charges are left out where their basins were doubtful, and on a slab with covalent bonds between like atoms, where their signs can mislead. Löwdin's are on another scale, and are too positive by the electrons that their orbitals miss, as their mean shows. A slab's gap and edges are those of the whole thin slab at its k-points, surface states and underside included, so they aren't the material's own. Those points omit Γ, so they can overstate even the slab's gap, and serve only to compare states. Where a molecule has no bound empty level, its LUMO is a state of its box. The dipole is the whole cell's, and is positive where its positive end is on top.", "in_order": [{"state": "the surface before the step", "is": "a minimum", "lengths_Å": {"Si49–H73": 1.49}, "stiff_vibrations_per_cm": [2154, 2161], "bonded_neighbours_Å": {"Si49": "H73 1.49, Si41 2.36, Si48 2.36, Si52 2.41", "H73": "Si49 1.49"}, "loewdin_charges_e": {"Si49": 0.15, "H73": -0.04, "mean of all atoms": 0.04}, "gap_eV": {"r²SCAN+rVV10": 1.69, "HSE06-D3(BJ)": 2.12}, "band_edges_from_the_vacuum_eV": {"r²SCAN+rVV10": {"highest_filled": -5.24, "lowest_empty": -3.56}, "HSE06-D3(BJ)": {"highest_filled": -5.49, "lowest_empty": -3.37}}, "dipole_e_Å": 0.04}, {"state": "the arriving gas", "is": "a molecule of CH₄O", "lengths_Å": {"O82–H86": 0.96}, "stiff_vibrations_per_cm": [1376, 1475, 1495, 1508, 2991, 3036, 3115, 3832], "bonded_neighbours_Å": {"O82": "H86 0.96, C81 1.42", "H86": "O82 0.96"}, "loewdin_charges_e": {"O82": -0.55, "H86": 0.42, "mean of all atoms": 0.05}, "homo_lumo_gap_eV": {"r²SCAN+rVV10": 6.43, "HSE06-D3(BJ)": 7.07}}, {"state": "the adsorbed complex", "is": "a minimum off the path, the lowest that was found with the gas whole, which may lie at another site", "energy_eV": -0.29, "lengths_Å": {"O82–H86": 0.96, "O82–Si45": 3.23, "O82–Si48": 3.25}, "bonded_neighbours_Å": {"Si45": "Si54 2.35, Si38 2.35, Si53 2.35, Si33 2.38", "Si48": "Si49 2.35, Si36 2.35, Si56 2.36, Si33 2.38", "O82": "H86 0.96, C81 1.42", "H86": "O82 0.96"}, "loewdin_charges_e": {"Si45": 0.04, "Si48": 0.04, "O82": -0.52, "H86": 0.4, "mean of all atoms": 0.04}, "gap_eV": {"r²SCAN+rVV10": 1.68, "HSE06-D3(BJ)": 2.11}, "dipole_e_Å": 0.25}, {"state": "the path's start", "is": "a minimum", "energy_eV": -0.2, "lengths_Å": {"Si49–O82": 3.97, "H73–H86": 1.99, "O82–H86": 0.96, "Si49–H73": 1.5}}, {"state": "the saddle", "is": "a saddle", "energy_eV": 1.16, "lengths_Å": {"Si49–O82": 1.87, "H73–H86": 1.16, "O82–H86": 1.12, "Si49–H73": 1.79}, "angles_deg": {"H86–O82–Si49": 76, "H73–Si49–O82": 70, "O82–H86–H73": 134, "Si49–H73–H86": 79}, "imaginary_wavenumber_per_cm": 1075, "bonded_neighbours_Å": {"Si49": "H73 1.79, O82 1.87, Si48 2.37, Si52 2.39, Si41 2.43", "H73": "Si49 1.79", "O82": "H86 1.12, C81 1.44, Si49 1.87", "H86": "O82 1.12"}, "loewdin_charges_e": {"Si49": 0.44, "H73": -0.21, "O82": -0.48, "H86": 0.33, "mean of all atoms": 0.04}, "gap_eV": {"r²SCAN+rVV10": 1.66, "HSE06-D3(BJ)": 2.08}, "dipole_e_Å": 0.26}, {"state": "the path's end", "is": "a minimum", "energy_eV": -0.81, "lengths_Å": {"Si49–O82": 1.66, "H73–H86": 0.74, "O82–H86": 2.53, "Si49–H73": 4.04}, "stiff_vibrations_per_cm": [1468, 1481, 1490, 2166, 2962, 3022, 3100, 4376], "bonded_neighbours_Å": {"Si49": "O82 1.66, Si41 2.37, Si48 2.37, Si52 2.40", "H73": "H86 0.74", "O82": "C81 1.42, Si49 1.66", "H86": "H73 0.74"}, "loewdin_charges_e": {"Si49": 0.61, "H73": 0.03, "O82": -0.56, "H86": 0.03, "mean of all atoms": 0.04}, "gap_eV": {"r²SCAN+rVV10": 1.64, "HSE06-D3(BJ)": 2.08}, "dipole_e_Å": 0.06}, {"state": "the surface after the step", "is": "a minimum", "lengths_Å": {"Si49–O82": 1.65}, "stiff_vibrations_per_cm": [1467, 1479, 1489, 2161, 2960, 3020, 3104], "bonded_neighbours_Å": {"Si49": "O82 1.65, Si48 2.37, Si41 2.37, Si52 2.40", "O82": "C81 1.42, Si49 1.65"}, "loewdin_charges_e": {"Si49": 0.61, "O82": -0.56, "mean of all atoms": 0.04}, "gap_eV": {"r²SCAN+rVV10": 1.64, "HSE06-D3(BJ)": 2.08}, "band_edges_from_the_vacuum_eV": {"r²SCAN+rVV10": {"highest_filled": -5.19, "lowest_empty": -3.54}, "HSE06-D3(BJ)": {"highest_filled": -5.44, "lowest_empty": -3.37}}, "dipole_e_Å": 0.06}, {"state": "the leaving gas", "is": "a molecule of H₂", "lengths_Å": {"H73–H86": 0.74}, "stiff_vibrations_per_cm": [4430], "bonded_neighbours_Å": {"H73": "H86 0.74", "H86": "H73 0.74"}, "loewdin_charges_e": {"H73": 0.04, "H86": 0.04, "mean of all atoms": 0.04}, "homo_lumo_gap_eV": {"r²SCAN+rVV10": 10.91, "HSE06-D3(BJ)": 11.49}}]}, "structures": {"about": "Positions in Å of the reacting groups and the atoms that hold them, with the vacuum along +z. The minima and saddles are r²SCAN+rVV10's. The slab is periodic in its plane, so two bonded atoms may be printed a cell apart.", "the path's start": "Si41 4.16 6.73 13.74; Si48 1.43 4.00 13.71; Si49 3.22 4.92 14.93; Si52 4.93 3.22 14.94; H73 2.81 5.27 16.32; C81 2.92 8.07 17.52; O82 3.82 7.17 18.14; H83 3.02 8.07 16.42; H84 1.88 7.86 17.77; H85 3.17 9.07 17.88; H86 3.59 6.28 17.85", "the saddle": "Si41 4.12 6.66 13.77; Si48 1.43 4.00 13.74; Si49 3.23 4.80 15.05; Si52 5.00 3.20 14.93; H73 2.63 3.78 16.38; C81 2.19 6.89 16.76; O82 3.14 5.80 16.63; H83 1.18 6.52 16.58; H84 2.28 7.30 17.76; H85 2.44 7.65 16.02; H86 2.75 4.79 16.93", "the path's end": "Si41 4.15 6.72 13.73; Si48 1.44 4.01 13.73; Si49 3.26 4.90 14.95; Si52 4.96 3.20 14.95; H73 2.57 2.38 18.04; C81 1.90 6.22 16.82; O82 2.90 5.26 16.53; H83 0.93 5.93 16.40; H84 1.81 6.30 17.90; H85 2.17 7.21 16.41; H86 2.70 3.04 17.73"}, "run_times": ["search for the step's paths with the learned potential PET-MAD and D3(BJ) (86 atoms): 1,188 s on 16 vCPUs (AMD EPYC).", "starts for a second search with the learned potential PET-MAD and D3(BJ) (86 atoms): 390 s on 8 vCPUs (AMD EPYC).", "searches for saddles and their ends with a learned potential, and not DFT (86 atoms): 32 s on one shared H100.", "single points on a second search's paths with the learned potential PET-MAD and D3(BJ) (86 atoms): 62 s on 4 vCPUs (AMD EPYC).", "r²SCAN+rVV10 relaxation, with the learned potential PET-MAD choosing the steps, 10 runs (80 to 86 atoms): 46 to 90 s each on 16 vCPUs (AMD EPYC, Intel Xeon).", "r²SCAN+rVV10 single point, with a search for lower electronic states, 13 runs (80 to 86 atoms): 67 to 157 s each on 16 vCPUs (AMD EPYC, Intel Xeon).", "r²SCAN+rVV10 relaxation of a molecule in the DFT code, with the learned potential PET-MAD choosing the steps, 2 runs (2 to 6 atoms): 12 to 29 s each on 8 vCPUs (AMD EPYC).", "r²SCAN+rVV10 single point of a molecule in the DFT code, with a search for lower electronic states, 2 runs (2 to 6 atoms): 26 to 34 s each on 8 vCPUs (AMD EPYC).", "r²SCAN+rVV10 search for saddles and their ends in the DFT code, with the learned potential PET-MAD choosing the steps (86 atoms): 960 s on 16 vCPUs (Intel Xeon).", "search for the lowest product with the learned potential PET-MAD and D3(BJ) (86 atoms): 201 s on 16 vCPUs (Intel Xeon).", "first guesses at the step's saddles with the learned potential PET-MAD and D3(BJ) (86 atoms): 258 s on 16 vCPUs (AMD EPYC).", "relaxations with a learned potential, and not DFT (84 atoms): 22 s on one shared H100.", "checks of the proposed structures with the learned potential PET-MAD and D3(BJ) (86 atoms): 23 s on 8 vCPUs (AMD EPYC).", "rev-vdW-DF2 single point of a molecule in the DFT code, with a search for lower electronic states, 2 runs (2 to 6 atoms): 13 to 18 s each on 8 vCPUs (AMD EPYC).", "RPBE single point of a molecule in the DFT code, with a search for lower electronic states, 2 runs (2 to 6 atoms): 12 s each on 8 vCPUs (AMD EPYC, Intel Xeon).", "HSE06-D3(BJ) single point of a molecule in the DFT code, with a search for lower electronic states, 2 runs (2 to 6 atoms): 17 to 24 s each on 8 vCPUs (AMD EPYC, Intel Xeon).", "ωB97M-V single point of a molecule in the DFT code, with a search for lower electronic states, 2 runs (2 to 6 atoms): 37 to 50 s each on 8 vCPUs (AMD EPYC).", "rev-vdW-DF2 single point, with a search for lower electronic states (80 atoms): 44 s on 16 vCPUs (AMD EPYC).", "RPBE single point, with a search for lower electronic states (80 atoms): 43 s on 16 vCPUs (AMD EPYC).", "HSE06-D3(BJ) single point, with a search for lower electronic states (80 atoms): 15 s on one H200.", "ωB97M-V single point, with a search for lower electronic states (80 atoms): 32 s on one H200.", "rev-vdW-DF2 single points on 4 structures in the DFT code, with a search for lower electronic states (86 atoms): 215 s on 16 vCPUs (AMD EPYC).", "RPBE single points on 4 structures in the DFT code, with a search for lower electronic states (86 atoms): 231 s on 16 vCPUs (AMD EPYC).", "HSE06-D3(BJ) single points on 4 structures in the DFT code, with a search for lower electronic states (86 atoms): 52 s on one H200.", "ωB97M-V single points on 4 structures in the DFT code, with a search for lower electronic states (86 atoms): 163 s on one H200.", "r²SCAN+rVV10 force constants by finite differences in the DFT code, 5 runs (80 to 86 atoms): 319 to 605 s each on 16 vCPUs (AMD EPYC, Intel Xeon).", "r²SCAN+rVV10 force constants by finite differences in the DFT code, 2 runs (2 to 6 atoms): 41 to 122 s each on 8 vCPUs (AMD EPYC, Intel Xeon).", "single points of a molecule or a capped cluster in HSE06-D3(BJ), ωB97M-V, r²SCAN+rVV10, in a triple-zeta basis, in the DFT code, 7 runs (2 to 20 atoms): 4 to 17 s each on 8 vCPUs (Intel Xeon).", "CCSD(T) of a molecule or a capped cluster in a triple-zeta basis, with MP2 in a quadruple-zeta one, in the DFT code, 3 runs (2 to 14 atoms): 4 to 50 s each on 8 vCPUs (Intel Xeon).", "CCSD(T) of a molecule or a capped cluster in a triple-zeta basis, with MP2 in a quadruple-zeta one, in the DFT code, 4 runs (18 to 20 atoms): 40 to 79 s each on 16 vCPUs (AMD EPYC)."]}